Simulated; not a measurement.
{"formula": "Hf3Cu2Ge3", "space_group": "Cmcm", "property": "electric field gradients and quadrupole couplings", "method": {"name": "r²SCAN", "program": "dft", "known_error": "In our tests on 74 crystals, 83 quadrupole couplings of various elements lay typically 10% from the measured ones, and within 25% four times in five, though small ones can be far off."}, "notes": ["The gradients are for atoms at rest. Vzz is the tensor's principal value of largest size. A coupling is the size of eQVzz/h, for the isotope's tabulated quadrupole moment Q (Stone, IAEA, INDC(NDS)-0833, 2021). A site's number counts its element's sites in the structure's order.", "Spin–orbit coupling is left out, which can move the gradients at and beside Hf. In our tests it moved some heavy elements' by next to nothing, and Bi's in Bi₂Se₃ by over half."], "caution": "Some of these results are doubtful; see the notes after them.", "structure": {"cell": {"a": 3.861, "b": 10.12, "c": 13.391}, "sites": [["Hf", "4c", 0, 0.1358, 0.25], ["Hf", "8f", 0, 0.4357, 0.1164], ["Cu", "8f", 0, 0.2757, 0.6009], ["Ge", "4c", 0, 0.855, 0.25], ["Ge", "8f", 0, 0.1164, 0.0405]], "relaxed_in": "r²SCAN", "starting_structure": "a calculated one from the Alexandria database"}, "values": {"sites": {"Hf1": {"Vzz_1e21_V_per_m2": 2.02, "asymmetry": 0.27, "isotope": "177Hf", "quadrupole_coupling_size_MHz": 164, "highest_NQR_line_MHz": 35.0}, "Hf2": {"Vzz_1e21_V_per_m2": -7.69, "asymmetry": 0.11, "isotope": "177Hf", "quadrupole_coupling_size_MHz": 626, "highest_NQR_line_MHz": 134}, "Cu": {"Vzz_1e21_V_per_m2": -1.69, "asymmetry": 0.81, "Vzz_axis": "at 71° to its shortest bond (to Ge)", "isotope": "63Cu", "quadrupole_coupling_size_MHz": 9.0, "highest_NQR_line_MHz": 4.97}, "Ge1": {"Vzz_1e21_V_per_m2": -3.78, "asymmetry": 0.06, "isotope": "73Ge", "quadrupole_coupling_size_MHz": 17.9, "highest_NQR_line_MHz": 2.98}, "Ge2": {"Vzz_1e21_V_per_m2": 10.0, "asymmetry": 0.07, "isotope": "73Ge", "quadrupole_coupling_size_MHz": 47.5, "highest_NQR_line_MHz": 7.92}}}, "ground_state": {"method": "r²SCAN", "program": "dft", "energy_above_hull_meV_per_atom": 27, "magnetic_order": "none"}, "notes_on_the_results": {"notes": ["By Löwdin's projections, Cu's d orbitals hold 9.65 electrons, and dxy + dx²−y² − (dxz + dyz)/2 − dz² is 0.00, with z along the axis of Vzz. These counts move charge from anions to cations, so they compare only between sites with like neighbours, and to about 0.03 electron. A positive imbalance makes Vzz more positive, but uneven p orbitals, which aren't counted, often outweigh it.", "At Hf1, Hf2, Ge1 and Ge2, a coarser mesh of k-points may change the gradient by up to a quarter, or by 0.04 × 10²¹ V/m² where it is small.", "Where the asymmetry is near 1, Vzz's sign and axis say little."]}, "run_times": {"this_property": ["r²SCAN single point with electric field gradients, 2 runs (16 atoms): 37 s (450 k-points) and 44 s (864 k-points) on 16 vCPUs.", "r²SCAN single point (16 atoms, 450 k-points): 41 s on 16 vCPUs (AMD EPYC).", "Together these used 33 vCPU-minutes."]}}